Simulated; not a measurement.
{"formula": "CuPtO2", "space_group": "Pmna", "property": "band gap and magnetic moments under pressure", "method": {"name": "r²SCAN, from cells of slightly less and more volume with the shape and atoms relaxed, at 0 K", "program": "dft", "known_error": "In our tests of r²SCAN on nine mostly stiff crystals without moments, the gap's dE/d ln V was on average 1.0 eV from the measured one and its dE/dP 7 meV per GPa, though a soft crystal's error per GPa can be many times that, and those tests say nothing of a magnet's slopes."}, "notes": ["The slopes leave out spin–orbit coupling, which can change them.", "The remaining notes are on the crystal's structure and ground state.", "With spin–orbit coupling a gap in r²SCAN is usually too narrow, so it needn't be nearer the real one than the gap without.", "r²SCAN can choose the wrong magnetic order, or give one to a crystal that really has none."], "caution": "The crystal's structure or ground state is in some doubt; see the notes after the results.", "values": {"gap_slope_with_pressure_meV_per_GPa": 6.0, "gap_slope_with_log_volume_eV": -1.04, "least_direct_gap_slope_with_log_volume_eV": -1.68, "log_moment_slope_with_log_volume": 0.07, "hydrostatic_bulk_modulus_GPa": 175}, "structure": {"cell": {"a": 5.236, "b": 4.231, "c": 4.254}, "sites": [["Cu", "2a", 0, 0, 0], ["Pt", "2c", 0.5, 0.5, 0], ["O", "4g", 0.25, 0.2363, 0.25]], "relaxed_in": "r²SCAN", "starting_structure": "a calculated one from the Materials Project"}, "ground_state": {"method": "r²SCAN", "program": "dft", "energy_above_hull_meV_per_atom": 0, "band_gap_eV": 0.75, "band_gap_with_spin_orbit_eV": 0.64, "magnetic_order": "antiferromagnetic"}, "notes_on_the_results": {"notes": ["With 2% less and more volume (steps of 0.02 in ln V), and the shape and atoms relaxed, in the same magnetic order, the pressure changes by +3.64 and −3.35 GPa, which is a bulk modulus of 175 GPa. Each 1% of volume changes a by 0.07%, b by 0.47% and c by 0.46%.", "The r²SCAN gap changes by +20 meV when squeezed and by −22 meV when stretched, so dE/d ln V is −1.04 eV and dE/dP is 6.0 meV per GPa.", "The least direct gap changes by +33 meV when squeezed and by −34 meV when stretched, so its dE/d ln V is −1.68 eV and its dE/dP is 9.6 meV per GPa.", "The integral of the spin density's size, which is 0.20 μB per atom, changes by −0.17% when squeezed and by +0.11% when stretched, so d ln m/d ln V is 0.07.", "The remaining notes are on the crystal's structure and ground state.", "Without a U, the gap in r²SCAN of a compound with moments on an open d shell can be several times too narrow."]}, "run_times": {"this_property": ["r²SCAN relaxation in a fixed cell, 6 runs (16 atoms, 210 k-points, spin-polarised): from 15 s (1 step) to 40 s (3 steps) on 16 vCPUs (AMD EPYC), summing to 2.8 min.", "r²SCAN single point with band energies, 3 runs (16 atoms, 210 k-points, bands at 60 k-points, spin-polarised): 16 to 22 s each on 16 vCPUs (AMD EPYC), summing to 59 s.", "Together these used 61 vCPU-minutes."]}}